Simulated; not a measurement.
{"fragment": "CH2OH", "formula": "CH3O", "covered_by": "CO*, 6 in the cell, or 6.0 a nm²", "face": "Rh(111)", "about": "Part of a network of reactions for the thermal atomic layer deposition of Rh on itself. The slab was cut from the crystal at rev-vdW-DF2's lattice (a = 3.811 Å), and is 6.6 Å thick, with its lowest 50% of atoms held. In rev-vdW-DF2's tests of this slab with Cl, CO and an adatom, a finer k-mesh than the energies' moved an energy of adsorption by up to 0.01 eV (0.6%), a wider cell (where the site was the same) by 0.04 eV (2.1%), and more held layers by 0.06 eV (3.0%), where the percentages are of those energies' mean size. The clean slab has no moment in rev-vdW-DF2, but r²SCAN+rVV10 has a magnetic state that is 3 meV an atom lower, which isn't used.", "method": "Plane-wave PAW DFT in our DFT code. rev-vdW-DF2 made the structures and vibrations, from starts that learned potentials proposed, and r²SCAN+rVV10, optB88-vdW and RPBE are single points on those structures. optB88-vdW is close kin to rev-vdW-DF2, so their agreement shows little. RPBE has no dispersion, so it binds large fragments too weakly, to the slab and to each other. A star marks what is adsorbed. Energies are electronic, with no zero-point energy unless they say so. PET-MAD ran with D3 dispersion. The slab is Rh64, with its lowest 32 atoms held, in a cell of 1.01 nm² by 22.5 Å, with a dipole correction. Its k-mesh is 2×2 shifted for structures and 3×3 shifted for energies, which are extrapolated from a Gaussian smearing of 0.2 eV. Each energy had a search for lower electronic states. rev-vdW-DF2's also tested for a magnet, and the other methods have spin only where it found one. In a bond or a structure the slab's atoms are marked (s) and the layer's (l), and z is from the slab's highest atom under the layer alone. Atoms count as bonded within 1.22 times the sum of their covalent radii plus 0.1 Å, and hollows of different stacking aren't told apart. Wavenumbers are with the slab held still, so by the reduced mass the stretch of a bond to one of its atoms is too low, by up to about half where that atom is much the lighter. The layer is held still too, so the stretch of a heavy atom's bond to one of its light atoms can be several times too low. The layer's copies are spectators, and whatever the equation names is added to them. Every structure has that same count, which stay whole on the slab but are arranged anew, and its energy is taken against the layer alone, as its own search arranged it, which needn't be the lowest way. What is added can squeeze the spectators into the rest of a small cell, which can cost more than on a wide face at this coverage. Only a metal atom that is added, bare or in a complex, may bond to spectators, and not if one of its ligands is their like. Any other bond to one counts as another species, and so as another step. Whether such a layer would form, or last at a process's temperature, isn't tested here.", "the_layer_alone_in_rev-vdW-DF2": {"copies_by_their_bonds": {"C to 3 Rh": 6}}, "known_errors": ["Against 9 binding energies of H, O and small molecules on Ru, Rh and Ir, derived from measurements, the mean absolute error was 0.33 eV (29% of the mean size) in rev-vdW-DF2, 0.49 (43%) in r²SCAN+rVV10, 0.33 (29%) in optB88-vdW and 0.29 (25%) in RPBE. In rev-vdW-DF2, all of them were too strong. RPBE's error is mostly that of NH₃ and two alkanes, which it binds too weakly or not at all. In rev-vdW-DF2, 7 differences between them of over 0.2 eV (0.61 on average) were 25% off, and 100% had the right sign. So rev-vdW-DF2 missed our pass mark (0.2 eV and 25%, with differences under 50% off and 85% right in sign). Trends between faces are barely tested. No measured case had a halogen, a precursor or a large ligand, or was on Mo or a compound.", "That check is of clean faces. Among spectators only two values were checked, water's binding among O on Ru and CO's barrier to burning among O on Rh (with 0.44 of a layer, against the measured 0.5), and the mean absolute error was 0.18 eV (20% of the mean size) in rev-vdW-DF2, 0.33 (37%) in r²SCAN+rVV10, 0.18 (21%) in optB88-vdW and 0.27 (30%) in RPBE. These are too few for a pass.", "A lower arrangement may exist. A fragment that is no step's reactant has seldom had such a start.", "Of 161 random states and tops on covered faces, a search twice as long from another seed found one lower by over 0.1 eV for 29 (18%), by 1.12 eV at most, and only a higher one for 25. It found one for 1 of the 2 that had none.", "In 14 random cases with no spin in the narrower cells, VASP's r²SCAN+rVV10 gave the saddles' heights over their two ends within 0.008 eV of this program's on average (1.0% of their mean size), and 0.04 eV at worst."], "search": "The learned potential PET-MAD relaxed 72 starts, and then 32 changes to the lowest. Some were set aside, as it bonded to a spectator (14 starts). Another learned potential relaxed the lowest again. DFT relaxed 5 of the proposed structures.", "reaction": "CH4(g) + H2O(g) → CH2OH* + 1.5 H2(g)", "its_energy_eV": {"covered": {"rev-vdW-DF2": 0.63, "r²SCAN+rVV10": 0.56, "optB88-vdW": 0.57, "RPBE": 1.64, "range": "1.08 eV, 127% of their mean size (0.07 eV without RPBE)", "signs": "agree"}, "clean": {"rev-vdW-DF2": 0.9, "r²SCAN+rVV10": 0.87, "optB88-vdW": 0.87, "RPBE": 1.75}}, "rise_from_the_clean_face_eV": {"rev-vdW-DF2": -0.28, "r²SCAN+rVV10": -0.31, "optB88-vdW": -0.31, "RPBE": -0.11, "range": "0.20 eV, 79% of their mean size (0.03 eV without RPBE)", "signs": "agree"}, "in_rev-vdW-DF2": {"bonded": "C to 1 Rh; O to 1 Rh", "bonded_on_the_clean_face": "C to 1 Rh; O to 1 Rh", "bonds_to_the_slab_Å": {"C1–Rh(s)": [2.09], "O4–Rh(s)": [2.2]}, "own_bonds_Å": {"C1–H2": 1.1, "C1–H3": 1.1, "C1–O4": 1.45, "O4–H5": 0.99}, "bader_charge_e": 0.04, "bader_charges_e": {"C1": 0.3, "H2": 0.08, "H3": 0.07, "O4": -1.01, "H5": 0.6}, "work_function_eV": {"the_layer_alone": 6.9, "with_it": 6.46}, "wavenumbers_cm-1": "137 161 177 304 491 644 728 856 1098 1134 1300 1399 2951 3038 3401", "to_the_nearest_spectators_Å": ["H5–O(l) 2.02", "H2–O(l) 3.00", "H3–O(l) 3.23"], "structure_Å": "C1 0.00 0.00 1.96; H2 -0.65 -0.77 2.40; H3 0.97 0.08 2.47; O4 -0.71 1.26 2.03; H5 -0.10 1.94 2.41; Rh(s) 0.30 -0.53 -0.03; Rh(s) -1.04 1.73 -0.09; O(l) 1.56 3.09 2.52; O(l) -3.58 -1.36 2.53; O(l) 4.19 0.28 2.50"}, "run_times": ["a search for a fragment's layers with the learned potential PET-MAD (104 atoms): 1,546 s on 16 vCPUs (AMD EPYC).", "anneals by molecular dynamics, and relaxations with a learned potential, and not DFT (76 atoms): 81 s on one shared H100.", "relaxations with a learned potential, and not DFT, 2 runs (76 to 81 atoms): 2 s each on one shared H100.", "rev-vdW-DF2 relaxation of a slab in our DFT code, 9 runs (76 to 81 atoms): 43 to 415 s each on 16 vCPUs (AMD EPYC, Intel Xeon).", "rev-vdW-DF2 single point on a slab in our DFT code, with a search for lower electronic states, 4 runs (76 to 81 atoms): 33 to 370 s each on 16 vCPUs (AMD EPYC).", "a search for a fragment's poses with the learned potential PET-MAD (69 atoms): 173 s on 16 vCPUs (AMD EPYC).", "a search for a fragment's poses among spectators with the learned potential PET-MAD (81 atoms): 374 s on 16 vCPUs (AMD EPYC).", "r²SCAN+rVV10 single point on a slab in our DFT code, with a search for lower electronic states, 2 runs (76 to 81 atoms): 180 to 191 s each on 16 vCPUs (AMD EPYC).", "optB88-vdW single point on a slab in our DFT code, with a search for lower electronic states, 2 runs (76 to 81 atoms): 56 to 149 s each on 16 vCPUs (AMD EPYC, Intel Xeon).", "RPBE single point on a slab in our DFT code, with a search for lower electronic states, 2 runs (76 to 81 atoms): 45 to 48 s each on 16 vCPUs (AMD EPYC).", "rev-vdW-DF2 force constants of an adsorbate by finite differences in our DFT code (81 atoms): 792 s on 16 vCPUs (Intel Xeon)."]}